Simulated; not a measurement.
{"formula": "TiFeP", "space_group": "P2_1/m", "property": "orbital make-up of the electronic states", "method": {"name": "r²SCAN, with Löwdin's projections of the states", "program": "our DFT code", "known_error": "In our tests on 61 crystals, our DFT code and VASP agreed within 0.05 eV on a centre and 1 point on a share nine times in ten, but another choice of orbitals often changes a share by 10 to 60% of itself, and typically moves a centre by 0.1 eV, or by 0.3 for an early metal's d and 0.7 for a metal's p."}, "notes": ["Our DFT code projects the states on free atoms' orbitals, made orthogonal by Löwdin's method, and our own script averages over energy, so counts and shares are approximate.", "A shell's centre is the mean energy of the middle 80% of its filled states, over all its element's atoms, and its marks are the means around their 10% and 90% points. Its count includes its share of the bonds, so a formally empty shell has one too.", "Energies are from the Fermi level, and states are counted down to −12 eV, or −17 for Ti 3d and P 3p. A shell may have gaps between its marks, so its centre is a mean and needn't be a level. Weight in a distant band can pull a mark far out, and the centre too.", "Densities of states are of both spins, and are converged to about 5%, except beside narrow peaks and in dips. Those at the Fermi level are averaged over about 0.1 eV, so beside a steep edge they take in its tail.", "The rest of the states lies in shells that aren't named, such as most elements' outer s, or in no orbital, as between the atoms. Most metals' empty p shells aren't projected on, so their neighbours' counts and shares take in part of that weight.", "The remaining notes are on the crystal's structure and ground state.", "r²SCAN puts the magnetic metals Cr, Fe and Co too low in energy beside many of their compounds, so one that has been made can seem unstable, most of all where that element is among its competing phases.", "r²SCAN can give a metal moments that are too large, or that the real one lacks, and can choose the wrong order."], "values": {"filled_shells": {"Ti 3d": {"electrons_per_atom": 3.1, "centre_eV": -2.64, "lower_mark_eV": -6.8, "upper_mark_eV": -0.5}, "Fe 3d": {"electrons_per_atom": 6.9, "centre_eV": -2.73, "lower_mark_eV": -5.3, "upper_mark_eV": -0.9}, "P 3p": {"electrons_per_atom": 3.9, "centre_eV": -5.3, "lower_mark_eV": -7.2, "upper_mark_eV": -2.7}}, "states_at_the_fermi_level_per_eV_per_atom": 0.49, "mean_states_per_eV_per_atom_in_ranges_from_the_fermi_level": {"−1.5 to 0 eV": 0.6, "−0.3 to 0 eV": 0.45, "0 to 0.3 eV": 0.6, "0 to 1.5 eV": 0.92}, "shares_at_the_fermi_level_percent": {"Ti 3d": 46, "Fe 3d": 44, "P 3p": 4, "the rest": 6}, "states_at_the_fermi_level_per_eV_per_atom_of_its_element": {"Ti 3d": 0.68, "Fe 3d": 0.65, "P 3p": 0.066}}, "structure": {"cell": {"a": 6.193, "b": 3.417, "c": 10.655, "beta": 90.15}, "sites": [["Ti", "2e", 0.032, 0.25, 0.2139], ["Ti", "2e", 0.536, 0.25, 0.1164], ["Ti", "2e", 0.6497, 0.25, 0.4173], ["Fe", "2e", 0.009, 0.25, 0.5878], ["Fe", "2e", 0.1371, 0.25, 0.957], ["Fe", "2e", 0.633, 0.25, 0.706], ["P", "2e", 0.2455, 0.25, 0.4178], ["P", "2e", 0.2645, 0.25, 0.7513], ["P", "2e", 0.7564, 0.25, 0.9141]], "relaxed_in": "r²SCAN", "starting_structure": "a calculated one from the Alexandria database"}, "ground_state": {"method": "r²SCAN", "program": "our DFT code", "energy_above_hull_meV_per_atom": 21, "magnetic_order": "ferrimagnetic"}, "notes_on_the_results": {"notes": ["Within 1.5 eV of the Fermi level the density of states, per eV and atom and averaged over about 0.1 eV, is highest (1.19) at +1.30 eV. Within 1.5 eV of the Fermi level it is lowest (0.43) at −0.30 eV.", "The remaining notes are on the crystal's structure and ground state.", "The crystal lies 21 meV per atom above another structure of this formula, one from the Materials Project in space group P-62m."]}, "run_times": {"this_property": ["Our DFT code, r²SCAN single point with density of states (18 atoms, 240 k-points, 1,463-point k-mesh for the density of states, spin-polarised): 4.6 min on 16 vCPUs (Intel Xeon)."]}}